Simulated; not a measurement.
{"formula": "SrCuAuSi2", "space_group": "I-4m2", "property": "optical response and colour of a metal", "method": {"name": "r²SCAN", "program": "dft", "known_error": "In our tests on 21 metals, its reflectance near 633 nm missed the measured one by 4 percentage points in the median, but by 19 to 28 in copper, TiN and AuAl₂, and in an earlier test by 38 in VN."}, "notes": ["The spectrum is that of independent particles, without local fields or spin–orbit coupling. The free electrons' damping isn't calculated, but taken as 0.1 eV. The transitions between bands are smeared by 0.1 eV, and their lifetimes, which would smooth peaks and dips, are left out.", "A reflectance is a flat surface's at normal incidence, and the colour is that of its mirror reflection in daylight. They and ε are means over polarisations. The film is free-standing and has that mean ε, and the sunlight is AM1.5G. The sphere is far smaller than the wavelength, and a value for a range is a mean over photon energy. The dip is the lowest clear local minimum from 390 to 750 nm, and its place is only rough.", "r²SCAN puts the filled d bands of Cu and Au too high, so any transitions from them begin too low, in a true metal by some tenths of an eV.", "The lowest plasmon is taken as the first energy at which ε₁ rises through zero with an ε₂ under 2, or under 5 if that zero is sharp. The strongest peak of energy loss can lie far higher. Over 8 eV ε₁ often grazes zero, so the plasmon can be many eV wide, and another zero could have counted. Its energy hasn't been tested against measurement."], "values": {"unscreened_plasma_energy_of_free_electrons_eV": 5.53, "least_unscreened_plasma_energy_over_polarisations_eV": 5.25, "polarisation_of_plasmon_and_onset": "along c", "lowest_plasmon_eV": 14.51, "interband_onset_eV": null, "reflectance_percent": {"450 nm": 41, "550 nm": 39, "633 nm": 40, "650 nm": 40}, "permittivity_at_633_nm": {"ε1": 3.0, "ε2": 8.8}, "dip_in_reflectance": {"wavelength_nm": 480, "reflectance_percent": 37}, "interband_ε2": {"0.5 eV": 21, "0.75 eV": 23, "1 eV": 17, "1.25 eV": 12, "1.5 eV": 9.5, "2 eV": 9.3, "3 eV": 13, "5 eV": 5.9}, "colour_CIELAB": {"L*": 69, "a*": 3, "b*": -1, "C*": 3}, "sunlight_absorbed_by_an_opaque_piece_percent": 45, "daylight_through_a_10_nm_film_percent": 40, "width_of_hyperbolic_range_eV": 0.0, "absorption_of_a_small_sphere_in_water_um2_per_um3": {"400 to 700 nm": 18, "700 to 1350 nm": 9.9}, "mean_interband_ε2_from_800_to_2500_nm": 17}, "structure": {"cell": {"a": 4.282, "c": 10.125}, "sites": [["Sr", "2a", 0, 0, 0], ["Cu", "2c", 0, 0.5, 0.25], ["Au", "2d", 0, 0.5, 0.75], ["Si", "4e", 0, 0, 0.3812]], "relaxed_in": "r²SCAN", "starting_structure": "a calculated one from the Open Quantum Materials Database"}, "ground_state": {"method": "r²SCAN", "program": "dft", "energy_above_hull_meV_per_atom": 34, "magnetic_order": "none"}, "notes_on_the_results": {"notes": ["The free electrons' plasma energy is 5.53 eV (5.2 across c and 6.1 along c). The plasmon is given for light polarised along c, where the crystal conducts best. That polarisation's ε₁ first rises through zero at 2.13 eV, but with an ε₂ of 7.8 that is too damped to count as a plasmon. The lowest zero that is sharp, or has little loss, is the plasmon at 14.51 eV.", "Up to 8 eV, the mean ε₂ of the transitions between bands has a local peak of 13 at 3.0 eV. For light polarised along c, the ε₂ of the transitions between bands is already over 1 at 0.3 eV, the lowest energy that is looked at, so no onset is given. A clear window, in which it stays under 1 just above the plasmon, is looked for only where the plasmon lies under 5 eV.", "At 633 nm, by axis, ε is 6.3 + 9.6i across c and −3.4 + 7.2i along c. Depending on the polarisation, it reflects 35% across c and 49% along c, a contrast of 14 points.", "The absorption of a small sphere of it in water has no strong, clear peak between 0.5 and 5 eV, but rises to 86 μm² per μm³ by 5 eV. The sphere's plasmon needs ε₁ near −3.5 and a small ε₂.", "From 1.69 eV to 2.13 eV, ε₁ is negative for one polarisation and positive for another, and that is the widest of several such stretches. But to count as hyperbolic it has to be larger in size than ε₂ in both, and no such range is 0.05 eV wide. Within that stretch it comes nearest at 1.90 eV, where ε is 4.9 + 8.3i across c and −4.5 + 7.4i along c."]}, "run_times": {"this_property": ["r²SCAN single point with independent-particle optics (5 atoms, 600 k-points, 62 bands, k·p interpolation between the k-points): 51 s on 4 vCPUs (AMD EPYC)."]}}